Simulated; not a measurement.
{"formula": "La2AgInS5", "space_group": "Cmc2_1", "property": "Raman spectrum", "method": {"name": "harmonic modes at Γ, from force constants, Born charges and Raman tensors by perturbation theory in r²SCAN, with Placzek's formula for a powder's areas at 532 nm and 300 K, off resonance", "program": "The DFT code, with our own scripts for the modes, their symmetries and their areas", "known_error": "In our tests on 40 insulators, half of 110 measured Raman lines were met within 1.4%, and nine in ten within 7%; the line of largest area was the one that is measured strongest in 8 of 10 crystals (whose spectra we took from memory), and no efficiency was set against a measured one."}, "notes": ["Strongest means of largest area. Widths aren't calculated, and a narrow line may stand taller.", "Only a few kinds of bond are examined in naming a mode's motion, so it may also stretch others.", "Stability away from Γ wasn't calculated.", "The remaining notes are on the crystal's structure and ground state.", "r²SCAN puts Cu's and Ag's filled d levels too high, so such a compound's gap is typically 0.6 to 1.1 eV too narrow, and can close."], "caution": "Some of these results are doubtful; see the notes after them.", "structure": {"cell": {"a": 4.091, "b": 17.466, "c": 11.437}, "sites": [["Ag", "4a", 0, 0.2283, 0], ["La", "4a", 0, 0.1166, 0.2901], ["La", "4a", 0, 0.1264, 0.67], ["In", "4a", 0, 0.4131, 0.4665], ["S", "4a", 0, 0.0313, 0.0553], ["S", "4a", 0, 0.3, 0.3269], ["S", "4a", 0, 0.3071, 0.6462], ["S", "4a", 0, 0.3691, 0.9837], ["S", "4a", 0, 0.4872, 0.2716]], "relaxed_in": "r²SCAN", "starting_structure": "a calculated one from the Alexandria database"}, "values": {"lines_allowed_by_symmetry": 51, "strongest_line_cm-1": 310, "strongest_line_percent_of_area": 22, "strongest_line_efficiency_1e-9_per_cm_per_sr": 1000, "total_efficiency_1e-9_per_cm_per_sr": 4700, "lines": [{"frequency_cm-1": 23, "symmetry": "B2", "area_percent_of_strongest": null, "kinetic_energy_and_motion": "Ag 91%"}, {"frequency_cm-1": 28, "symmetry": "A1", "area_percent_of_strongest": null, "kinetic_energy_and_motion": "Ag 80%"}, {"frequency_cm-1": 43, "symmetry": "A2", "area_percent_of_strongest": null, "kinetic_energy_and_motion": "Ag 76%"}, {"frequency_cm-1": 47, "symmetry": "A1", "area_percent_of_strongest": null, "kinetic_energy_and_motion": "La 75%, S 16%"}, {"frequency_cm-1": 54, "symmetry": "B1", "area_percent_of_strongest": 2, "kinetic_energy_and_motion": "Ag 80%"}, {"frequency_cm-1": 55, "symmetry": "A2", "area_percent_of_strongest": 2, "kinetic_energy_and_motion": "La 69%, S 24%"}, {"frequency_cm-1": 58, "symmetry": "A1", "area_percent_of_strongest": 9, "kinetic_energy_and_motion": "Ag 40%, In 37%"}, {"frequency_cm-1": 65, "symmetry": "B2", "area_percent_of_strongest": "<1", "kinetic_energy_and_motion": "La 62%, In 26%"}, {"frequency_cm-1": 71, "symmetry": "B1", "area_percent_of_strongest": 26, "kinetic_energy_and_motion": "La 41%, In 39%, S 19%"}, {"frequency_cm-1": 73, "symmetry": "A2", "area_percent_of_strongest": "<1", "kinetic_energy_and_motion": "La 78%"}, {"frequency_cm-1": 77, "symmetry": "A2", "area_percent_of_strongest": "<1", "kinetic_energy_and_motion": "In 73%"}, {"frequency_cm-1": 77, "symmetry": "A1", "area_percent_of_strongest": 2, "kinetic_energy_and_motion": "Ag 37%, La 35%, In 17%"}, {"frequency_cm-1": 78, "symmetry": "B1", "area_percent_of_strongest": "<1", "kinetic_energy_and_motion": "La 69%, In 23%"}, {"frequency_cm-1": 80, "symmetry": "B2", "area_percent_of_strongest": "<1", "kinetic_energy_and_motion": "Ag 70%, La 15%"}, {"frequency_cm-1": 88, "symmetry": "B2", "area_percent_of_strongest": "<1", "kinetic_energy_and_motion": "In 50%, La 38%"}, {"frequency_cm-1": 101, "symmetry": "B2", "area_percent_of_strongest": "<1", "kinetic_energy_and_motion": "La 89%"}, {"frequency_cm-1": 108, "symmetry": "A1", "area_percent_of_strongest": 10, "kinetic_energy_and_motion": "La 46%, S 28%, In 22%"}, {"frequency_cm-1": 112, "symmetry": "A1", "area_percent_of_strongest": 5, "kinetic_energy_and_motion": "In 42%, La 35%, S 19%"}, {"frequency_cm-1": 115, "symmetry": "B2", "area_percent_of_strongest": "<1", "kinetic_energy_and_motion": "In 58%, La 22%, S 18%"}, {"frequency_cm-1": 123, "symmetry": "B2", "area_percent_of_strongest": "<1", "kinetic_energy_and_motion": "La 77%, S 20%"}, {"frequency_cm-1": 125, "symmetry": "A2", "area_percent_of_strongest": 23, "kinetic_energy_and_motion": "S 84%, La 16%; stretches Ag–S"}, {"frequency_cm-1": 128, "symmetry": "A1", "area_percent_of_strongest": 8, "kinetic_energy_and_motion": "La 89%"}, {"frequency_cm-1": 132, "symmetry": "B1", "area_percent_of_strongest": "<1", "kinetic_energy_and_motion": "S 84%; stretches Ag–S"}, {"frequency_cm-1": 145, "symmetry": "A1", "area_percent_of_strongest": 3, "kinetic_energy_and_motion": "S 81%, La 16%; stretches In–S"}, {"frequency_cm-1": 155, "symmetry": "B2", "area_percent_of_strongest": 11, "kinetic_energy_and_motion": "S 77%, La 17%"}, {"frequency_cm-1": 161, "symmetry": "B1", "area_percent_of_strongest": 35, "kinetic_energy_and_motion": "S 91%"}, {"frequency_cm-1": 164, "symmetry": "A2", "area_percent_of_strongest": 10, "kinetic_energy_and_motion": "S 90%"}, {"frequency_cm-1": 170, "symmetry": "A1", "area_percent_of_strongest": 1, "kinetic_energy_and_motion": "S 77%, La 19%"}, {"frequency_cm-1": 172, "symmetry": "B1", "area_percent_of_strongest": 8, "kinetic_energy_and_motion": "S 86%"}, {"frequency_cm-1": 175, "symmetry": "A2", "area_percent_of_strongest": 8, "kinetic_energy_and_motion": "S 98%"}, {"frequency_cm-1": 181, "symmetry": "B2", "area_percent_of_strongest": 4, "kinetic_energy_and_motion": "S 88%"}, {"frequency_cm-1": 182, "symmetry": "A1", "area_percent_of_strongest": 8, "kinetic_energy_and_motion": "S 86%"}, {"frequency_cm-1": 190, "symmetry": "A1", "area_percent_of_strongest": 16, "kinetic_energy_and_motion": "S 85%"}, {"frequency_cm-1": 192, "symmetry": "B1", "area_percent_of_strongest": "<1", "kinetic_energy_and_motion": "S 97%; stretches Ag–S"}, {"frequency_cm-1": 193, "symmetry": "A2", "area_percent_of_strongest": "<1", "kinetic_energy_and_motion": "S 92%; stretches Ag–S"}, {"frequency_cm-1": 202, "symmetry": "B2", "area_percent_of_strongest": 2, "kinetic_energy_and_motion": "S 90%"}, {"frequency_cm-1": 219, "symmetry": "B2", "area_percent_of_strongest": 6, "kinetic_energy_and_motion": "S 93%"}, {"frequency_cm-1": 233, "symmetry": "A1", "area_percent_of_strongest": 31, "kinetic_energy_and_motion": "S 93%; stretches Ag–S"}, {"frequency_cm-1": 239, "symmetry": "B2", "area_percent_of_strongest": 11, "kinetic_energy_and_motion": "S 95%"}, {"frequency_cm-1": 243, "symmetry": "A1", "area_percent_of_strongest": 11, "kinetic_energy_and_motion": "S 85%; stretches In–S"}, {"frequency_cm-1": 253, "symmetry": "B2", "area_percent_of_strongest": 9, "kinetic_energy_and_motion": "S 90%; stretches In–S"}, {"frequency_cm-1": 268, "symmetry": "A1", "area_percent_of_strongest": 10, "kinetic_energy_and_motion": "S 95%"}, {"frequency_cm-1": 275, "symmetry": "B2", "area_percent_of_strongest": 1, "kinetic_energy_and_motion": "S 89%"}, {"frequency_cm-1": 283, "symmetry": "B2", "area_percent_of_strongest": 7, "kinetic_energy_and_motion": "S 93%; stretches Ag–S"}, {"frequency_cm-1": 284, "symmetry": "A1", "area_percent_of_strongest": 24, "kinetic_energy_and_motion": "S 95%; stretches Ag–S"}, {"frequency_cm-1": 292, "symmetry": "B2", "area_percent_of_strongest": 10, "kinetic_energy_and_motion": "S 97%"}, {"frequency_cm-1": 297, "symmetry": "A1", "area_percent_of_strongest": 24, "kinetic_energy_and_motion": "S 83%; stretches In–S"}, {"frequency_cm-1": 310, "symmetry": "A1", "area_percent_of_strongest": 100, "kinetic_energy_and_motion": "S 98%; stretches In–S"}, {"frequency_cm-1": 323, "symmetry": "B2", "area_percent_of_strongest": 3, "kinetic_energy_and_motion": "S 84%; stretches In–S"}, {"frequency_cm-1": 327, "symmetry": "B1", "area_percent_of_strongest": 9, "kinetic_energy_and_motion": "S 85%, In 15%; stretches In–S"}, {"frequency_cm-1": 328, "symmetry": "A2", "area_percent_of_strongest": 6, "kinetic_energy_and_motion": "S 86%; stretches In–S"}], "optical_modes_by_where_symmetry_allows_them": {"Raman": "9A2", "Raman and infrared": "17A1 + 8B1 + 17B2"}, "mean_electronic_permittivity": 7.53}, "ground_state": {"method": "r²SCAN", "program": "dft", "energy_above_hull_meV_per_atom": 34, "magnetic_order": "none"}, "notes_on_the_results": {"notes": ["Its lines under 50 cm⁻¹ aren't counted among the strongest, in the shares or in the efficiencies. They lie close to the laser's own line, and their areas go nearly as the inverse square of an unsure frequency. As calculated, and in percent of the strongest line above 50 cm⁻¹, those areas are 42 at 23, 23 at 28, 34 at 43 and 6 at 47 cm⁻¹.", "In the vibration at 310 cm⁻¹, with the largest move of an atom taken as 0.1 Å, the first-order changes of length include +0.01 to +0.02 Å for Ag–S (2.47 to 2.89 Å long, and changing most at 2.71), +0.02 to +0.10 Å for In–S (2.48 to 2.77 Å long, and changing most at 2.54) and −0.09 to +0.03 Å for La–S (2.95 to 3.23 Å long, and changing most at 3.23).", "For the three strongest lines above 50 cm⁻¹, the sites with at least 15% of the kinetic energy are: S5 (41%) and S2 (39%) in the A1 line at 310 cm⁻¹; S5 (79%) in the B1 line at 161 cm⁻¹; S3 (47%) and S4 (23%) in the A1 line at 233 cm⁻¹. An element's sites are numbered in the structure's order.", "With a least direct gap of only 1.71 eV in r²SCAN, the Raman strengths are rough, and in our test a gap of 1.2 eV gave ZnO the wrong strongest line. They grow fast as a gap narrows, so any error in the gap shows in them, and a laser of 2.33 eV that is near the real gap, or above it, gives other strengths, by resonance.", "Polar modes are given at their transverse frequencies, with only the Raman area that is scattered within about 15 cm⁻¹ of those. Their longitudinal and oblique waves scatter at other frequencies, up to 342 cm⁻¹, and are left out of the lines, the total and the shares."]}, "run_times": {"this_property": ["r²SCAN DFPT Γ-point phonons, permittivity and Born charges with their ground state (18 atoms, 40 k-points, further k-points of its own for the field's response): 95 s on 16 vCPUs (Intel Xeon).", "r²SCAN DFPT Raman tensors and χ⁽²⁾ with their ground state (18 atoms, 24 k-points, 162-point k-mesh for the density and further k-points of its own for the field's response): 15 min on 16 vCPUs (Intel Xeon).", "Together these used 4.3 vCPU-hours."]}}